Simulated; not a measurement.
{"material": "Si₀.₁₅₆₂₅Ge₀.₈₄₃₇₅/Si on Si(001)", "family": "junctions of silicon, germanium and tin", "design": {"substrate": "Si", "face": "001", "first": "Si0.15625Ge0.84375", "second": "Si"}, "junction": "Si₀.₁₅₆₂₅Ge₀.₈₄₃₇₅/Si on Si(001)", "substrate": "Si", "face": "001", "method": "VASP. Each layer is strained to the substrate's lattice and relaxed in r²SCAN+rVV10. Its band edges are HSE06's, plus the shift that spin–orbit coupling gives the valence edge in r²SCAN. A superlattice of the two, relaxed in r²SCAN, lines them up. An alloy's conduction edge is the centre of its lowest unfolded valley. Its valence edge comes from the centre of its cell's three top levels, split again by the standard three-band formula, with its parents' calculated splitting under this strain and the cell's own strength of spin–orbit coupling.", "check_against_measurements": {"summary": "Against 19 measured junctions on (001), the barrier for holes missed by 0.10 eV on average, which passed narrowly. Most were measured by only one laboratory each, 17 have pure silicon as one side, and only three differ in tin, by up to 10%. The four barriers for electrons all join silicon to alloys with at most 35% germanium, so those in germanium-rich or tin alloys are unchecked, as are junctions of germanium with its tin alloys, the (110) face and the gaps.", "properties": {"barrier for holes": {"bar": "met", "least_change_taken_as_resolved": "0.2 eV"}, "barrier for electrons": {"bar": "missed, with only four measured junctions against the six needed, though those were 0.05 eV off on average", "least_change_taken_as_resolved": "0.2 eV"}}}, "limits": "The atoms are at rest and the interfaces abrupt. Each layer is taken as coherent and uniform, whether or not it could be grown so. This method's gaps are mostly too small, by up to about 0.3 eV in cubic III–V compounds, 0.5 in cubic II–VI ones and 0.9 in ZnO, so it can close a narrow gap that is really open. Against the centre of the top levels in cells of 256 atoms, in r²SCAN without spin–orbit coupling, an alloy's valence edge was mostly within 0.04 eV, but up to 0.12 too low in alloys of very unlike anions, whose highest, partly localised level lay up to 0.18 above it. The small cell also mixes the valleys, so the conduction edge can lie 0.3 eV above the cell's lowest level, and is then uncertain by about 0.1.", "definition": "A barrier is the step in energy that a carrier meets in passing from the first layer into the second, as the mean of the superlattice's two interfaces. For electrons it is the second layer's conduction edge less the first's, and for holes the first layer's valence edge less the second's.", "barriers_eV": {"HSE06": {"electrons": -0.314, "holes": 0.814}, "HSE06 with spin–orbit coupling": {"electrons": -0.314, "holes": 0.884}}, "alignment_as_calculated": "of type II, with electrons in the second layer and holes in the first, whose edges lie 0.24 eV apart", "first_layer": {"material": "Si0.15625Ge0.84375", "cell": "one special quasirandom structure of 32 atoms", "unstrained_a_by_Vegards_law_A": 5.616, "mean_strain_in_plane_percent": -3.28, "strain_along_growth_axis_percent": 2.27, "mean_tensile_stress_in_plane_GPa": -5.4, "mean_bond_lengths_A": {"Ge–Ge": 2.41, "Si–Ge": 2.371, "Si–Si": 2.335}, "band_gap_eV": {"HSE06": 0.638, "HSE06 with spin–orbit coupling": 0.552}, "HSE06_valleys_above_conduction_edge_eV": {"Δ": [0.0, 0.0, 0.52], "X": [0.15, 0.15, 0.64], "L": [0.25, 0.28, 0.27, 0.28], "Γ": [1.01]}, "splitting_of_top_two_valence_bands_from_its_parents_under_this_strain_eV": 0.139, "small_cells_own_highest_level_above_the_valence_edge_eV": 0.002, "structure_before_relaxing": {"cell_A": [[7.682, 0.0, 0.0], [0.0, 7.682, 0.0], [0.0, 0.0, 11.589]], "symbols": ["Si", "Ge", "Ge", "Ge", "Si", "Ge", "Ge", "Ge", "Ge", "Ge", "Ge", "Ge", "Si", "Ge", "Ge", "Ge", "Ge", "Ge", "Si", "Si", "Ge", "Ge", "Ge", "Ge", "Ge", "Ge", "Ge", "Ge", "Ge", "Ge", "Ge", "Ge"], "positions_A": [[0.0, 0.0, 0.724], [1.92, 0.0, 2.173], [1.92, 1.92, 3.622], [0.0, 1.92, 5.07], [0.0, 0.0, 6.519], [1.92, 0.0, 7.968], [1.92, 1.92, 9.416], [0.0, 1.92, 10.865], [0.0, 3.841, 0.724], [1.92, 3.841, 2.173], [1.92, 5.762, 3.622], [0.0, 5.762, 5.07], [0.0, 3.841, 6.519], [1.92, 3.841, 7.968], [1.92, 5.762, 9.416], [0.0, 5.762, 10.865], [3.841, 0.0, 0.724], [5.762, 0.0, 2.173], [5.762, 1.92, 3.622], [3.841, 1.92, 5.07], [3.841, 0.0, 6.519], [5.762, 0.0, 7.968], [5.762, 1.92, 9.416], [3.841, 1.92, 10.865], [3.841, 3.841, 0.724], [5.762, 3.841, 2.173], [5.762, 5.762, 3.622], [3.841, 5.762, 5.07], [3.841, 3.841, 6.519], [5.762, 3.841, 7.968], [5.762, 5.762, 9.416], [3.841, 5.762, 10.865]]}, "structure_after_relaxing": {"cell_A": [[7.682, 0.0, 0.0], [0.0, 7.682, 0.0], [0.0, 0.0, 11.487]], "symbols": ["Si", "Ge", "Ge", "Ge", "Si", "Ge", "Ge", "Ge", "Ge", "Ge", "Ge", "Ge", "Si", "Ge", "Ge", "Ge", "Ge", "Ge", "Si", "Si", "Ge", "Ge", "Ge", "Ge", "Ge", "Ge", "Ge", "Ge", "Ge", "Ge", "Ge", "Ge"], "positions_A": [[-0.006, 0.009, 0.728], [1.891, 0.005, 2.142], [1.933, 1.916, 3.617], [-0.028, 1.92, 5.049], [-0.003, 0.005, 6.457], [1.899, 0.008, 7.864], [1.91, 1.917, 9.328], [-0.0, 1.894, 10.79], [-0.005, 3.833, 0.728], [1.918, 3.837, 2.166], [1.907, 5.767, 3.595], [-0.0, 5.762, 5.073], [-0.003, 3.836, 6.456], [1.895, 3.833, 7.869], [1.914, 5.765, 9.322], [-0.005, 5.789, 10.796], [3.845, 0.003, 0.726], [5.79, 0.032, 2.166], [5.75, 1.915, 3.617], [3.865, 1.915, 4.995], [3.845, 0.031, 6.433], [5.784, 0.004, 7.87], [5.773, 1.917, 9.327], [3.841, 1.921, 10.758], [3.846, 3.838, 0.726], [5.764, 3.809, 2.19], [5.775, 5.766, 3.594], [3.841, 5.766, 5.018], [3.845, 3.809, 6.431], [5.789, 3.837, 7.875], [5.769, 5.765, 9.321], [3.846, 5.761, 10.763]]}}, "second_layer": {"material": "Si", "cell": "four atoms", "unstrained_a_by_Vegards_law_A": 5.432, "mean_strain_in_plane_percent": 0.0, "strain_along_growth_axis_percent": 0.0, "mean_tensile_stress_in_plane_GPa": 0.0, "mean_bond_lengths_A": {"Si–Si": 2.352}, "band_gap_eV": {"HSE06": 1.138, "HSE06 with spin–orbit coupling": 1.123}, "HSE06_valleys_above_conduction_edge_eV": {"Δ": [-0.0, -0.0, 0.0], "X": [0.15, 0.15, 0.15], "L": [1.1, 1.1, 1.1, 1.1], "Γ": [2.18]}, "r2SCAN_splitting_of_top_two_valence_bands_eV": 0.0, "structure_before_relaxing": {"cell_A": [[3.841, 0.0, 0.0], [0.0, 3.841, 0.0], [0.0, 0.0, 5.432]], "symbols": ["Si", "Si", "Si", "Si"], "positions_A": [[0.0, 0.0, 0.679], [1.92, 0.0, 2.037], [1.92, 1.92, 3.395], [0.0, 1.92, 4.753]]}, "structure_after_relaxing": {"cell_A": [[3.841, 0.0, 0.0], [0.0, 3.841, 0.0], [0.0, 0.0, 5.432]], "symbols": ["Si", "Si", "Si", "Si"], "positions_A": [[0.0, 0.0, 0.679], [1.92, 0.0, 2.037], [1.92, 1.92, 3.395], [0.0, 1.92, 4.753]]}}, "superlattice_before_relaxing": {"cell_A": [[7.682, 0.0, 0.0], [0.0, 7.682, 0.0], [0.0, 0.0, 33.526]], "symbols": ["Si", "Ge", "Ge", "Ge", "Si", "Ge", "Ge", "Ge", "Ge", "Ge", "Ge", "Ge", "Si", "Ge", "Ge", "Ge", "Ge", "Ge", "Si", "Si", "Ge", "Ge", "Ge", "Ge", "Ge", "Ge", "Ge", "Ge", "Ge", "Ge", "Ge", "Ge", "Si", "Ge", "Ge", "Ge", "Ge", "Ge", "Ge", "Ge", "Ge", "Ge", "Si", "Si", "Ge", "Ge", "Ge", "Ge", "Si", "Si", "Si", "Si", "Si", "Si", "Si", "Si", "Si", "Si", "Si", "Si", "Si", "Si", "Si", "Si", "Si", "Si", "Si", "Si", "Si", "Si", "Si", "Si", "Si", "Si", "Si", "Si", "Si", "Si", "Si", "Si", "Si", "Si", "Si", "Si", "Si", "Si", "Si", "Si", "Si", "Si", "Si", "Si", "Si", "Si", "Si", "Si"], "positions_A": [[7.676, 0.009, 0.728], [1.891, 0.005, 2.142], [1.933, 1.916, 3.617], [7.654, 1.92, 5.049], [7.679, 0.005, 6.457], [1.899, 0.008, 7.864], [1.91, 1.917, 9.328], [7.682, 1.894, 10.79], [7.677, 3.833, 0.728], [1.918, 3.837, 2.166], [1.907, 5.767, 3.595], [7.682, 5.762, 5.073], [7.679, 3.836, 6.456], [1.895, 3.833, 7.869], [1.914, 5.765, 9.322], [7.677, 5.789, 10.796], [3.845, 0.003, 0.726], [5.79, 0.032, 2.166], [5.75, 1.915, 3.617], [3.865, 1.915, 4.995], [3.845, 0.031, 6.433], [5.784, 0.004, 7.87], [5.773, 1.917, 9.327], [3.841, 1.921, 10.758], [3.846, 3.838, 0.726], [5.764, 3.809, 2.19], [5.775, 5.766, 3.594], [3.841, 5.766, 5.018], [3.845, 3.809, 6.431], [5.789, 3.837, 7.875], [5.769, 5.765, 9.321], [3.846, 5.761, 10.763], [7.676, 0.009, 12.215], [1.891, 0.005, 13.629], [1.933, 1.916, 15.104], [7.654, 1.92, 16.536], [7.677, 3.833, 12.215], [1.918, 3.837, 13.653], [1.907, 5.767, 15.082], [7.682, 5.762, 16.56], [3.845, 0.003, 12.212], [5.79, 0.032, 13.653], [5.75, 1.915, 15.103], [3.865, 1.915, 16.482], [3.846, 3.838, 12.213], [5.764, 3.809, 13.677], [5.775, 5.766, 15.081], [3.841, 5.766, 16.505], [0.0, 0.0, 17.909], [1.92, 0.0, 19.267], [1.92, 1.92, 20.625], [0.0, 1.92, 21.983], [0.0, 0.0, 23.341], [1.92, 0.0, 24.699], [1.92, 1.92, 26.057], [0.0, 1.92, 27.415], [0.0, 0.0, 28.773], [1.92, 0.0, 30.131], [1.92, 1.92, 31.489], [0.0, 1.92, 32.847], [0.0, 3.841, 17.909], [1.92, 3.841, 19.267], [1.92, 5.762, 20.625], [0.0, 5.762, 21.983], [0.0, 3.841, 23.341], [1.92, 3.841, 24.699], [1.92, 5.762, 26.057], [0.0, 5.762, 27.415], [0.0, 3.841, 28.773], [1.92, 3.841, 30.131], [1.92, 5.762, 31.489], [0.0, 5.762, 32.847], [3.841, 0.0, 17.909], [5.762, 0.0, 19.267], [5.762, 1.92, 20.625], [3.841, 1.92, 21.983], [3.841, 0.0, 23.341], [5.762, 0.0, 24.699], [5.762, 1.92, 26.057], [3.841, 1.92, 27.415], [3.841, 0.0, 28.773], [5.762, 0.0, 30.131], [5.762, 1.92, 31.489], [3.841, 1.92, 32.847], [3.841, 3.841, 17.909], [5.762, 3.841, 19.267], [5.762, 5.762, 20.625], [3.841, 5.762, 21.983], [3.841, 3.841, 23.341], [5.762, 3.841, 24.699], [5.762, 5.762, 26.057], [3.841, 5.762, 27.415], [3.841, 3.841, 28.773], [5.762, 3.841, 30.131], [5.762, 5.762, 31.489], [3.841, 5.762, 32.847]]}, "superlattice_after_relaxing": {"cell_A": [[7.682, 0.0, 0.0], [0.0, 7.682, 0.0], [0.0, 0.0, 33.526]], "symbols": ["Si", "Ge", "Ge", "Ge", "Si", "Ge", "Ge", "Ge", "Ge", "Ge", "Ge", "Ge", "Si", "Ge", "Ge", "Ge", "Ge", "Ge", "Si", "Si", "Ge", "Ge", "Ge", "Ge", "Ge", "Ge", "Ge", "Ge", "Ge", "Ge", "Ge", "Ge", "Si", "Ge", "Ge", "Ge", "Ge", "Ge", "Ge", "Ge", "Ge", "Ge", "Si", "Si", "Ge", "Ge", "Ge", "Ge", "Si", "Si", "Si", "Si", "Si", "Si", "Si", "Si", "Si", "Si", "Si", "Si", "Si", "Si", "Si", "Si", "Si", "Si", "Si", "Si", "Si", "Si", "Si", "Si", "Si", "Si", "Si", "Si", "Si", "Si", "Si", "Si", "Si", "Si", "Si", "Si", "Si", "Si", "Si", "Si", "Si", "Si", "Si", "Si", "Si", "Si", "Si", "Si"], "positions_A": [[7.675, 0.012, 0.703], [1.888, 0.007, 2.125], [1.932, 1.915, 3.606], [7.654, 1.92, 5.04], [7.679, 0.005, 6.45], [1.898, 0.008, 7.858], [1.908, 1.917, 9.325], [7.681, 1.893, 10.794], [7.676, 3.831, 0.703], [1.917, 3.835, 2.151], [1.905, 5.768, 3.581], [7.681, 5.762, 5.064], [7.679, 3.836, 6.448], [1.894, 3.833, 7.863], [1.912, 5.765, 9.319], [7.677, 5.789, 10.799], [3.846, 0.005, 0.707], [5.791, 0.033, 2.151], [5.75, 1.914, 3.605], [3.866, 1.916, 4.985], [3.845, 0.032, 6.424], [5.784, 0.004, 7.864], [5.774, 1.917, 9.324], [3.841, 1.92, 10.756], [3.846, 3.836, 0.705], [5.764, 3.808, 2.176], [5.776, 5.767, 3.581], [3.841, 5.765, 5.007], [3.845, 3.809, 6.423], [5.789, 3.837, 7.868], [5.77, 5.765, 9.318], [3.845, 5.761, 10.762], [7.676, 0.007, 12.222], [1.895, 0.006, 13.634], [1.943, 1.914, 15.113], [7.654, 1.919, 16.527], [7.676, 3.834, 12.223], [1.923, 3.835, 13.66], [1.916, 5.768, 15.09], [7.681, 5.762, 16.553], [3.845, 0.003, 12.212], [5.785, 0.032, 13.659], [5.739, 1.913, 15.113], [3.866, 1.913, 16.514], [3.846, 3.837, 12.213], [5.758, 3.808, 13.685], [5.766, 5.767, 15.089], [3.842, 5.768, 16.538], [-0.004, 0.007, 17.94], [1.928, 0.01, 19.272], [1.923, 1.921, 20.638], [0.001, 1.921, 21.991], [0.001, -0.002, 23.344], [1.92, -0.0, 24.703], [1.921, 1.921, 26.06], [0.001, 1.921, 27.418], [0.001, -0.001, 28.773], [1.92, -0.003, 30.132], [1.917, 1.917, 31.488], [-0.001, 1.896, 32.842], [-0.004, 3.833, 17.937], [1.93, 3.831, 19.268], [1.926, 5.761, 20.62], [0.002, 5.761, 21.981], [0.001, 3.843, 23.344], [1.92, 3.842, 24.703], [1.921, 5.761, 26.06], [0.001, 5.761, 27.417], [0.001, 3.842, 28.775], [1.917, 3.844, 30.139], [1.915, 5.766, 31.502], [-0.007, 5.786, 32.862], [3.846, 0.029, 17.913], [5.755, 0.005, 19.282], [5.76, 1.922, 20.639], [3.841, 1.921, 21.994], [3.841, -0.001, 23.347], [5.762, -0.001, 24.702], [5.762, 1.921, 26.06], [3.841, 1.922, 27.419], [3.84, -0.001, 28.774], [5.762, -0.001, 30.128], [5.764, 1.917, 31.485], [3.842, 1.919, 32.829], [3.846, 3.812, 17.901], [5.753, 3.836, 19.277], [5.757, 5.761, 20.63], [3.839, 5.761, 21.988], [3.841, 3.842, 23.347], [5.763, 3.842, 24.702], [5.762, 5.761, 26.06], [3.841, 5.76, 27.418], [3.84, 3.842, 28.78], [5.765, 3.842, 30.135], [5.766, 5.766, 31.491], [3.847, 5.763, 32.839]]}, "run_times": ["r²SCAN+rVV10 relaxation of a strained layer in VASP, 2 runs (4 to 32 atoms): 43 to 1,650 s each on 16 vCPUs (AMD EPYC).", "r²SCAN and HSE06 levels of a strained layer in VASP, 2 runs (4 to 32 atoms): 32 to 3,094 s each on 16 vCPUs (Intel Xeon).", "r²SCAN levels of a strained layer, without and with spin–orbit coupling, in VASP, 2 runs (4 to 32 atoms): 29 to 943 s each on 16 vCPUs (AMD EPYC, Intel Xeon).", "r²SCAN relaxation of the superlattice in VASP (96 atoms): 555 s on 60 vCPUs (AMD EPYC)."]}